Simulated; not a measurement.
{"formula": "LiI", "space_group": "P6_3mc", "property": "electronic permittivity and Born charges", "method": {"name": "HSE06 perturbation theory, with the ions held, on the structure from r²SCAN+rVV10", "program": "dft", "known_error": "In our tests of HSE06 on 19 crystals without moments, the electronic permittivity was typically 2% from the measured one, and at worst 35% too low."}, "notes": ["The indices and the reflectance, at normal incidence, hold well below the gap and above the vibrations, and the polarisability is by Clausius and Mossotti's relation. A single permittivity is a mean over directions, and the single index and the reflectance follow from the mean electronic permittivity. The principal indices are listed lowest first, and the birefringence is their spread.", "Tensors have x along a and y in the plane of a and b, and a Born tensor is that of the atom at its site's listed position, with a row for each direction of the field.", "The structure's stability wasn't tested in HSE06.", "The values leave out spin–orbit coupling.", "The remaining notes are on the crystal's structure and ground state.", "The gap of a halide in r²SCAN+rVV10 is typically 25 to 35% too narrow, by our tests.", "With spin–orbit coupling a gap in r²SCAN+rVV10 is usually too narrow, so it needn't be nearer the real one than the gap without."], "values": {"electronic_permittivity": 3.06, "refractive_index": 1.75, "principal_refractive_indices": [1.747, 1.747, 1.756], "birefringence": 0.009, "reflectance_below_the_gap": 0.074, "electronic_polarisability_Å3_per_formula_unit": 6.24, "electronic_permittivity_tensor": [[3.05, 0, 0], [0, 3.05, 0], [0, 0, 3.08]], "born_charges_e": [{"site": "Li", "mean": 1.05, "tensor": [[1.04, 0, 0], [0, 1.04, 0], [0, 0, 1.07]]}, {"site": "I", "mean": -1.05, "tensor": [[-1.04, 0, 0], [0, -1.04, 0], [0, 0, -1.07]]}]}, "measured": ["Measured on LiI (Fm-3m): electronic permittivity 3.8 (tabulated).", "Measured on LiI (Fm-3m): electronic permittivity 3.8.", "Measured on LiI (NaCl type, Fm-3m): refractive index 1.96 (single crystal, at 470 nm).", "Measured on LiI (NaCl type, Fm-3m): refractive index 1.955 (at 589 nm, 291 K)."], "structure": {"cell": {"a": 4.503, "c": 7.311}, "sites": [["Li", "2b", "1/3", "2/3", 0], ["I", "2b", "1/3", "2/3", 0.377]], "relaxed_in": "r²SCAN+rVV10", "starting_structure": "a calculated one from the Materials Project"}, "ground_state": {"method": "r²SCAN+rVV10", "program": "dft", "energy_above_hull_meV_per_atom": 0, "magnetic_order": "none"}, "run_times": {"this_property": ["HSE06 single point (4 atoms, 32 k-points): 8 s on 16 vCPUs (AMD EPYC).", "HSE06 DFPT permittivity and Born charges with their ground state (4 atoms, 32 k-points, further k-points of its own for the field's response): 20 s on 16 vCPUs (AMD EPYC).", "Together these used 7.5 vCPU-minutes."]}}